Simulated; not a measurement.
{"formula": "Ho2Be2SiO7", "space_group": "P-42_1m", "property": "orbital make-up of the electronic states", "method": {"name": "r²SCAN, with Löwdin's projections of the states", "program": "our DFT code", "known_error": "In our tests on 61 crystals, our DFT code and VASP agreed within 0.05 eV on a centre and 1 point on a share nine times in ten, but another choice of orbitals often changes a share by 10 to 60% of itself, and typically moves a centre by 0.1 eV, or by 0.3 for an early metal's d and 0.7 for a metal's p."}, "notes": ["Our DFT code projects the states on free atoms' orbitals, made orthogonal by Löwdin's method, and our own script averages over energy, so counts and shares are approximate.", "A shell's centre is the mean energy of the middle 80% of its filled states, over all its element's atoms, and its marks are the means around their 10% and 90% points. Its count includes its share of the bonds, so a formally empty shell has one too.", "What a shell has below the lowest energy that is counted, as in the 2s bands of N, O and F, is left out, so its count can be short.", "Energies are from the valence-band top, and states are counted down to −12 eV. A shell may have gaps between its marks, so its centre is a mean and needn't be a level. Weight in a distant band can pull a mark far out, and the centre too.", "The shares of the highest filled and the lowest empty state are means over any states that are degenerate with them. Those within 0.3 eV can differ, since a flatter band nearby can outweigh that state.", "The d shell of Ho is wide enough to take in part of the neighbours' states, so its weight in the filled states can be too high.", "The remaining notes are on the crystal's structure and ground state.", "Ho is calculated as trivalent, with its 4f electrons held in the core, so their moment and levels are left out. Its PAW file is pslibrary's, regenerated with an added f projector that was set by agreement with VASP.", "The gap in r²SCAN is usually too narrow, but the 4f levels that are left out, above all Pr's and Tb's, can really lie inside a wide gap, and make the real one narrower still."], "caution": "Some of these results are doubtful; see the notes after them.", "structure": {"cell": {"a": 7.25, "c": 4.73}, "sites": [["Ho", "4e", 0.1586, 0.6586, 0.4923], ["Be", "4e", 0.3628, 0.8628, 0.0415], ["Si", "2a", 0, 0, 0], ["O", "2c", 0, 0.5, 0.8172], ["O", "4e", 0.3585, 0.8585, 0.7079], ["O", "8f", 0.0818, 0.1623, 0.7984]], "relaxed_in": "r²SCAN", "starting_structure": "a measured one from the Crystallography Open Database"}, "values": {"filled_shells": {"Ho 5d": {"electrons_per_atom": 1.1, "centre_eV": -2.32, "lower_mark_eV": -4.9, "upper_mark_eV": -0.6}, "Si 3p": {"electrons_per_atom": 0.9, "centre_eV": -4.43, "lower_mark_eV": -5.4, "upper_mark_eV": -2.6}, "O 2p": {"electrons_per_atom": 5.0, "centre_eV": -2.2, "lower_mark_eV": -4.9, "upper_mark_eV": -0.4}}, "shares_within_0.3_eV_of_the_valence_band_top_percent": {"O 2p": 94, "Ho 5d": 3, "the rest": 3}, "shares_within_0.3_eV_of_the_conduction_band_bottom_percent": {"Ho 5d": 39, "O 2p": 9, "the rest": 52}, "shares_of_the_highest_filled_state_percent": {"O 2p": 97, "the rest": 3}, "shares_of_the_lowest_empty_state_percent": {"Ho 5d": 33, "O 2p": 7, "the rest": 60}}, "ground_state": {"method": "r²SCAN", "program": "our DFT code", "energy_above_hull_meV_per_atom": 0, "magnetic_order_without_4f_moments": "none"}, "notes_on_the_results": {"notes": ["The rest of the states lies in shells that aren't named, such as most elements' outer s, or in no orbital, as between the atoms. At the conduction-band bottom it is so large that the named shells are a poor description. Most metals' empty p shells aren't projected on, so their neighbours' counts and shares take in part of that weight."]}, "run_times": {"this_property": ["Our DFT code, r²SCAN single point with density of states (24 atoms, 96 k-points, 768-point k-mesh for the density of states): 73 s on 16 vCPUs (AMD EPYC)."]}}